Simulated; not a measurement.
{"stack_from_the_bottom_up": "Si-terminated NiSi2(111) | 4 atomic planes of Ta(110) | Si-terminated NiSi2(111)", "subject": "The electrical resistance and the adhesion of a thin crystalline layer between two conductors, as at the floor of a via in a chip's wiring.", "series": ["Conductors on both sides of 4 atomic planes of Ta(110) (what changes is the conductor, and with it the match of the lattices)", "Liners between two crystals of Si-terminated NiSi2(111) (what changes is the liner, which is one sheet, a film of about 1 nm, or a few such films)"], "method": {"structure": "Plane-wave PAW r²SCAN in our DFT code, at 0 K, with a smooth cutoff centred on 480 eV and no spin–orbit coupling. The slab has 152 atoms and 62 Å², with vacuum beyond it and a dipole correction. Its crystals share one plane lattice, at which each bulk was relaxed along the normal. Each lead's outer planes keep that bulk's spacing, and the upper ones move as one block. The rest was relaxed with 14 k-points in the plane and 0.2 eV of Gaussian smearing, without spin.", "search": "The learned potentials PET-MAD-XS and PET-MAD proposed forms, in 855 relaxations and short anneals. Those varied each crystal's translation and twin, and the number of each lead's atoms at its face (by whole formula units), which come from or go to its bulk. 2 of 2 independent searches ended within 0.01 J/m² of PET-MAD's lowest. r²SCAN relaxed 7 forms, and the lowest that kept both leads' crystals whole is given, whose start PET-MAD had put 0.09 J/m² over its own. The faces, their terminations and orientation, and the repeat were chosen, and not searched. The interfaces were kept sharp, so mixing and reaction weren't tried.", "resistance": "Landauer transmission at zero bias between two semi-infinite perfect crystals, from plane-wave PAW DFT in our DFT code, in r²SCAN, PBEsol and LAK (the meta-GGA of Lebeda, Aschebrock and Kümmel), all on one structure. The junction's potential comes from a slab of 242 atoms, with about 15 Å or more of each crystal, k-points that span 38 Å or more, a Gaussian smearing of 0.1 eV and no search for lower electronic states. Each crystal's potential comes from a bulk run of its own. The plane waves fade out smoothly around 480 eV in r²SCAN, 360 eV in PBEsol and 570 eV in LAK. The conductance per area, G, is averaged over the electrons' energies at 300 K, with the atoms at rest, and is summed over 82 inequivalent k-points in r²SCAN, on a fixed mesh of 16×10. With G₁ and G₂ the perfect crystals' ballistic conductances, the specific resistance is 1/G − (1/G₁ + 1/G₂)/2, a formula that takes the arriving electrons' directions to be randomised. 1 fΩ m² is 10⁻¹⁵ Ω m².", "adhesion": "The work of adhesion parts two materials. A bare lead is left with a perfect, pure face, for which any atoms come from or go to its bulk, and a film stays on its other side. The stack has the same layers from both ends, so only its upper side was parted. Each half keeps the stack's plane lattice, and was shaken and relaxed by r²SCAN, with no search for reconstructions. The energies are single points with 28 k-points and 0.15 eV of smearing, extrapolated to none, each with a search for lower electronic states, which tries other magnetic orders in r²SCAN only. PBEsol and RPBE use r²SCAN's structures, scaled evenly to their own mean volume of the two leads."}, "checks_and_errors": {"resistance": "This method missed its lab check. On sharp joins of 27 pairs of elemental metals, the main method differed from the resistances measured in cold, mostly sputtered multilayers by a factor of 1.8 on average, with 16 too high, and several off by over threefold. A magnet counted by a quarter of the sum of its two spins' resistances. Without the 4 pairs that mix most in those samples the mean factor was 1.6. Where two pairs' measurements differ by over 75%, it ordered them rightly 83% of the time. Through a layer of h-BN it was many orders of magnitude under the one measurement, whose transferred sheet may not have been in clean contact. We found no usable measurement for a conducting liner, a residue or a compound's join. As a second code, SIESTA with TBtrans repeated 88 of our smaller junctions in PBEsol, on the same structures and by the same formula. Of those, 53 had a liner or residue, and 81 were drawn at random. It gave no result on 2 more. It hadn't finished 2 more. Our DFT code's whole resistance differed from SIESTA's by a median 1.9%, and by at most 17%.", "adhesion": "Works of adhesion missed our lab check, on 12 similar pairs, nearly all with Cu. Clean cells at 0 K differed from the measurements, most of which were made hot, by 99% of their size on average (10 too high).", "our_tests_of_these_stacks": "In 12 stacks, longer leads with refined k-points moved the resistance by under 4%, but by 9% through graphene. In eight, denser k-points moved the work by under 1%. Relaxing 4 Å more of each lead moved the work by up to 3%, and the resistance by up to 4% in six joins and by 5, 9 and 21% through three crystalline films. In 11 such stacks drawn at random, a search of twice the effort from another seed found a form over 0.01 J/m² lower once, by 0.08 J/m². The match matters more: Mo(001) | TiN(001) | Mo(001) had about three times the resistance and twice the adhesion with Mo[100] along TiN[110], atom for atom, as with their cube axes aligned, at 8:9 cells. ", "limits": "The film has no vacancies or grain boundaries, and its atoms are at rest, so it lacks a real film's own resistivity, and its resistance needn't rise with its thickness. A real liner is often amorphous, off its formula or oxidised. A small repeat has no widely spaced misfit dislocations, and fixes the crystals' orientation and strain."}, "layers_in_r²SCAN": {"lower NiSi2": {"crystal": "fluorite", "surface_cells": 5, "principal_strains_in_the_plane_percent": [0.1, -0.6], "strain_along_the_normal_percent": 0.2}, "Ta": {"crystal": "bcc", "surface_cells": 8, "principal_strains_in_the_plane_percent": [1.2, -0.1], "height_from_its_lowest_atom_to_its_highest_A": 7.16, "mean_and_largest_distance_of_an_atom_from_its_crystal's_site_A": [0.09, 0.3], "least_angle_between_its_closest_rows_and_those_of_the_crystal_below_deg": 25}, "upper NiSi2": {"crystal": "fluorite", "surface_cells": 5, "principal_strains_in_the_plane_percent": [0.1, -0.6], "strain_along_the_normal_percent": 0.2, "least_angle_between_its_closest_rows_and_those_of_the_crystal_below_deg": 25, "orientation": "the lower lead's"}, "atoms_added_to_the_lower_and_the_upper_lead's_perfect_face": [0, 0]}, "resistance": {"by_method": {"r²SCAN": {"specific_resistance_fOhm_m2": 3.92, "conductance_per_fOhm_m2": 0.177, "perfect_crystal's_ballistic_conductance_per_fOhm_m2": 0.578, "percent_of_channels_reflected": 69.4, "change_in_the_resistance_on_every_other_k_point_percent": 0.1}, "PBEsol": {"specific_resistance_fOhm_m2": 3.44, "conductance_per_fOhm_m2": 0.1976, "perfect_crystal's_ballistic_conductance_per_fOhm_m2": 0.618, "percent_of_channels_reflected": 68.0, "change_in_the_resistance_on_every_other_k_point_percent": 0.4}, "LAK": {"specific_resistance_fOhm_m2": 4.22, "conductance_per_fOhm_m2": 0.1665, "perfect_crystal's_ballistic_conductance_per_fOhm_m2": 0.559, "percent_of_channels_reflected": 70.2, "change_in_the_resistance_on_every_other_k_point_percent": 2.8}}, "range_across_methods_as_percent_of_their_mean": 20.1, "what_it_adds_to_a_via_of_10_by_10_nm_in_r²SCAN_ohm": 39.2}, "adhesion": {"Ta | upper NiSi2": {"work_of_adhesion_J_m2": {"r²SCAN": 3.33, "PBEsol": 3.43, "RPBE": 2.79}, "work_functions_of_the_parted_faces_in_r²SCAN_eV": {"lower half": 4.82, "upper half": 4.62}}}, "with_copper_for_comparison": {"Cu(111) | 4 atomic planes of Ta(110) | Cu(111)": {"specific_resistance_fOhm_m2": {"r²SCAN": 1.41, "PBEsol": 1.27, "LAK": 1.63}, "work_of_adhesion_J_m2": {"r²SCAN": 3.49, "PBEsol": 3.61, "RPBE": 2.76}}}, "bonds_and_charges_in_r²SCAN": {"lower NiSi2 | Ta": {"spacing_of_the_two_first_layers_A": 2.08, "their_ranges_of_heights_A": [0.12, 0.38], "pairs_of_the_two_materials": {"Si-Ta": {"shortest_A": 2.47, "within_3.07_A": {"per_nm2": 17.6, "mean_A": 2.63}}, "Ni-Ta": {"shortest_A": 2.97, "within_3.3_A": {"per_nm2": 11.2, "mean_A": 3.06}}}, "atoms_at_the_interface": {"lower NiSi2": {"Si": {"atoms": 5, "mean_bader_charge_e": -0.08}}, "Ta": {"Ta": {"atoms": 8, "mean_bader_charge_e": 0.25}}}}, "Ta | upper NiSi2": {"spacing_of_the_two_first_layers_A": 2.08, "their_ranges_of_heights_A": [0.38, 0.12], "pairs_of_the_two_materials": {"Ta-Si": {"shortest_A": 2.47, "within_3.07_A": {"per_nm2": 17.6, "mean_A": 2.63}}, "Ta-Ni": {"shortest_A": 2.97, "within_3.3_A": {"per_nm2": 11.2, "mean_A": 3.06}}}, "atoms_at_the_interface": {"Ta": {"Ta": {"atoms": 8, "mean_bader_charge_e": 0.25}}, "upper NiSi2": {"Si": {"atoms": 5, "mean_bader_charge_e": -0.08}}}}, "the leads' deeper relaxed planes": {"lower NiSi2": {"Si": {"atoms": 15, "mean_bader_charge_e": 0.49}, "Ni": {"atoms": 5, "mean_bader_charge_e": -0.97}}, "upper NiSi2": {"Si": {"atoms": 15, "mean_bader_charge_e": 0.49}, "Ni": {"atoms": 5, "mean_bader_charge_e": -0.97}}}, "net_bader_charge_e_per_nm2": {"lower NiSi2": -4.1, "Ta": 8.2, "upper NiSi2": -4.1}}, "structure": {"about": "The relaxed slab. Its first 30 atoms and its next 30 are perfect crystal, which the lower and the upper lead continue.", "cell_A": [[6.601, 0.0, 0.0], [-3.3005, 9.4634, 0.0], [0.0, 0.0, 48.0]], "atoms_A": [["Si", 2.172, 7.571, 11.18], ["Si", 5.473, 1.893, 11.18], ["Si", -1.128, 5.678, 11.18], ["Si", 2.172, 0.0, 11.18], ["Si", 2.172, 3.785, 11.18], ["Ni", 1.067, 5.678, 10.398], ["Ni", 4.367, 0.0, 10.398], ["Ni", 4.367, 3.785, 10.398], ["Ni", -2.234, 7.571, 10.398], ["Ni", 1.067, 1.893, 10.398], ["Si", 3.262, 5.678, 9.616], ["Si", 6.563, 0.0, 9.616], ["Si", -0.038, 3.785, 9.616], ["Si", -0.038, 7.571, 9.616], ["Si", 3.262, 1.893, 9.616], ["Si", 4.361, 0.0, 8.065], ["Si", 4.361, 3.785, 8.065], ["Si", -2.24, 7.571, 8.065], ["Si", 1.06, 1.893, 8.065], ["Si", 1.06, 5.678, 8.065], ["Ni", -0.045, 7.571, 7.282], ["Ni", 3.255, 1.893, 7.282], ["Ni", 3.255, 5.678, 7.282], ["Ni", 6.556, 0.0, 7.282], ["Ni", -0.045, 3.785, 7.282], ["Si", 2.15, 7.571, 6.5], ["Si", 5.45, 1.893, 6.5], ["Si", -1.151, 5.678, 6.5], ["Si", 2.15, 0.0, 6.5], ["Si", 2.15, 3.785, 6.5], ["Si", -0.731, 8.505, 34.696], ["Si", 2.569, 2.827, 34.696], ["Si", 2.569, 6.613, 34.696], ["Si", 5.87, 0.935, 34.696], ["Si", -0.731, 4.72, 34.696], ["Ni", -2.927, 8.505, 35.478], ["Ni", 0.374, 2.827, 35.478], ["Ni", 0.374, 6.613, 35.478], ["Ni", 3.674, 0.935, 35.478], ["Ni", 3.674, 4.72, 35.478], ["Si", 1.479, 0.935, 36.261], ["Si", 1.479, 4.72, 36.261], ["Si", 1.479, 8.505, 36.261], ["Si", 4.78, 2.827, 36.261], ["Si", -1.821, 6.613, 36.261], ["Si", 0.381, 6.613, 37.812], ["Si", 3.681, 0.935, 37.812], ["Si", 3.681, 4.72, 37.812], ["Si", -2.92, 8.505, 37.812], ["Si", 0.381, 2.827, 37.812], ["Ni", -1.814, 6.613, 38.594], ["Ni", 1.486, 0.935, 38.594], ["Ni", 1.486, 4.72, 38.594], ["Ni", 1.486, 8.505, 38.594], ["Ni", 4.787, 2.827, 38.594], ["Si", -0.709, 8.505, 39.376], ["Si", 2.592, 2.827, 39.376], ["Si", 2.592, 6.613, 39.376], ["Si", 5.892, 0.935, 39.376], ["Si", -0.709, 4.72, 39.376], ["Si", 4.351, 3.973, 17.339], ["Si", -2.396, 7.572, 17.372], ["Si", 1.053, 1.704, 17.335], ["Si", 1.304, 5.644, 17.46], ["Si", 4.603, 0.03, 17.457], ["Ni", 3.323, 1.901, 16.759], ["Ni", 3.281, 5.693, 16.413], ["Ni", 3.28, 9.45, 16.413], ["Ni", 0.023, 3.778, 16.762], ["Ni", -0.013, 7.571, 16.878], ["Si", 5.482, 1.93, 15.855], ["Si", -1.067, 5.707, 15.903], ["Si", -1.067, 9.435, 15.902], ["Si", 2.181, 3.751, 15.855], ["Si", 2.121, 7.571, 15.813], ["Si", 3.277, 5.674, 14.196], ["Si", 6.578, 0.005, 14.196], ["Si", -0.011, 3.796, 14.383], ["Si", -0.017, 7.571, 14.407], ["Si", 3.289, 1.883, 14.382], ["Ni", 2.162, 3.746, 13.513], ["Ni", 2.135, 7.571, 13.478], ["Ni", 5.463, 1.933, 13.512], ["Ni", -1.087, 5.69, 13.535], ["Ni", -1.087, 9.453, 13.534], ["Si", 4.37, 3.802, 12.732], ["Si", -2.228, 7.571, 12.747], ["Si", 1.069, 1.878, 12.732], ["Si", 1.073, 5.66, 12.715], ["Si", 4.374, 0.02, 12.715], ["Ta", -0.062, 0.338, 19.36], ["Ta", 1.558, 2.939, 19.442], ["Ta", 3.237, 5.337, 19.365], ["Ta", -1.672, 7.576, 19.736], ["Ta", 3.128, 0.497, 19.462], ["Ta", 4.867, 2.74, 19.448], ["Ta", -0.175, 5.185, 19.463], ["Ta", 1.446, 7.569, 19.471], ["Ta", 4.848, 0.468, 21.749], ["Ta", -0.095, 2.833, 21.728], ["Ta", 1.553, 5.202, 21.762], ["Ta", 3.149, 7.571, 21.854], ["Ta", 1.547, 0.465, 21.799], ["Ta", 3.199, 2.833, 21.736], ["Ta", -1.761, 5.201, 21.784], ["Ta", -0.067, 7.562, 21.89], ["Ta", 3.193, 0.466, 24.128], ["Ta", 4.807, 2.836, 23.987], ["Ta", -0.1, 5.197, 24.092], ["Ta", 1.541, 7.565, 24.141], ["Ta", -0.107, 0.469, 24.078], ["Ta", 1.591, 2.827, 24.022], ["Ta", 3.187, 5.196, 24.114], ["Ta", -1.765, 7.564, 24.149], ["Ta", 1.502, 0.596, 26.517], ["Ta", 3.295, 2.829, 26.405], ["Ta", -1.685, 5.213, 26.414], ["Ta", -0.127, 7.658, 26.429], ["Ta", 4.913, 0.437, 26.415], ["Ta", -0.189, 2.822, 26.14], ["Ta", 1.503, 5.061, 26.512], ["Ta", 3.183, 7.459, 26.435], ["Si", 0.536, 2.826, 28.504], ["Si", 0.39, 6.425, 28.537], ["Si", 3.438, 0.904, 28.419], ["Si", 3.437, 4.754, 28.416], ["Si", -2.913, 8.693, 28.541], ["Ni", 4.754, 2.827, 28.998], ["Ni", -1.883, 6.619, 29.114], ["Ni", 1.46, 0.948, 29.464], ["Ni", 1.46, 4.704, 29.463], ["Ni", 1.417, 8.497, 29.117], ["Si", -0.793, 4.691, 29.973], ["Si", -0.741, 8.468, 30.021], ["Si", 2.619, 2.826, 30.064], ["Si", 2.56, 6.647, 30.021], ["Si", 5.808, 0.962, 29.974], ["Si", 1.464, 0.929, 31.681], ["Si", 1.464, 4.724, 31.68], ["Si", 1.452, 8.515, 31.494], ["Si", 4.758, 2.827, 31.469], ["Si", -1.849, 6.602, 31.493], ["Ni", 5.828, 0.945, 32.343], ["Ni", -0.773, 4.708, 32.342], ["Ni", -0.722, 8.465, 32.364], ["Ni", 2.606, 2.827, 32.399], ["Ni", 2.579, 6.651, 32.364], ["Si", 0.368, 2.827, 33.129], ["Si", 0.371, 6.596, 33.144], ["Si", 3.668, 0.915, 33.161], ["Si", 3.668, 4.738, 33.161], ["Si", -2.929, 8.52, 33.144]]}, "run_times": ["r²SCAN relaxation of a bulk crystal, in our DFT code, 2 runs (1 to 3 atoms): 9 to 12 s each on 16 vCPUs (AMD EPYC).", "r²SCAN relaxation of the bulk crystals on their common plane lattice, in our DFT code (3 atoms): 87 s on 16 vCPUs (AMD EPYC 9755).", "search for the stack's forms with the learned potentials PET-MAD-XS and PET-MAD, 2 runs (158 atoms): 1,538 to 2,710 s each on 16 vCPUs (AMD EPYC).", "r²SCAN relaxation of the stack, in our DFT code, 5 runs (152 to 158 atoms): 929 to 2,789 s each on 32 vCPUs (AMD EPYC 9755, Intel Xeon).", "r²SCAN single point of a strained bulk crystal, in our DFT code (3 atoms): 47 s on 16 vCPUs (AMD EPYC).", "r²SCAN relaxation of the stack, in our DFT code, 2 runs (155 to 158 atoms): 44 to 47 s each on one H100.", "r²SCAN single point, in our DFT code, 2 runs (92 to 152 atoms): 1,841 to 2,042 s each on 32 vCPUs (Intel Xeon).", "r²SCAN relaxation of one of the parted halves, in our DFT code, 2 runs (60 to 92 atoms): 153 to 292 s each on 16 vCPUs (AMD EPYC, Intel Xeon).", "r²SCAN single point, in our DFT code, in which at least one calculation stopped for want of memory: 650 s on 16 vCPUs (Intel Xeon).", "PBEsol relaxation of a bulk crystal, in our DFT code (3 atoms): 8 s on 16 vCPUs (AMD EPYC).", "PBEsol single point, in our DFT code, in which at least one calculation stopped for want of memory: 1,012 s on 16 vCPUs (Intel Xeon).", "PBEsol single point, in our DFT code (92 atoms): 47 s on one H100.", "RPBE relaxation of a bulk crystal, in our DFT code (3 atoms): 15 s on 16 vCPUs (AMD EPYC).", "RPBE single point, in our DFT code, in which at least one calculation stopped for want of memory: 344 s on 16 vCPUs (AMD EPYC).", "RPBE single point, in our DFT code (92 atoms): 30 s on one H100.", "r²SCAN single point, in our DFT code (60 atoms): 740 s on 16 vCPUs (AMD EPYC).", "PBEsol single point, in our DFT code (60 atoms): 489 s on 16 vCPUs (Intel Xeon).", "RPBE single point, in our DFT code (60 atoms): 410 s on 16 vCPUs (Intel Xeon).", "PBEsol single point, in our DFT code (152 atoms): 2,117 s on 32 vCPUs (Intel Xeon).", "RPBE single point, in our DFT code (152 atoms): 1,165 s on 32 vCPUs (AMD EPYC).", "r²SCAN transmission in our DFT code (242 atoms): 1,438 s on 32 vCPUs (Intel Xeon).", "PBEsol transmission in our DFT code (242 atoms): 925 s on 32 vCPUs (AMD EPYC).", "LAK transmission in our DFT code (242 atoms): 2,699 s on 32 vCPUs (Intel Xeon)."]}